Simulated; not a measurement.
{"formula": "Na6O(AsO4)I", "space_group": "F-43m", "property": "electric field gradients and quadrupole couplings", "method": {"name": "r²SCAN", "program": "dft", "known_error": "In our tests on 74 crystals, 83 quadrupole couplings of various elements lay typically 10% from the measured ones, and within 25% four times in five, though small ones can be far off."}, "notes": ["The gradients are for atoms at rest. Vzz is the tensor's principal value of largest size. A coupling is the size of eQVzz/h, for the isotope's tabulated quadrupole moment Q (Stone, IAEA, INDC(NDS)-0833, 2021). A site's number counts its element's sites in the structure's order.", "Spin–orbit coupling is left out, which can move the gradients at and beside I. In our tests it moved some heavy elements' by next to nothing, and Bi's in Bi₂Se₃ by over half.", "The remaining notes are on the crystal's structure and ground state.", "The gap in r²SCAN is typically 20 to 30% too narrow, by our tests."], "structure": {"cell": {"a": 9.616}, "sites": [["Na", "24f", 0.2344, 0, 0], ["As", "4c", 0.25, 0.25, 0.25], ["O", "4a", 0, 0, 0], ["O", "16e", 0.3521, 0.3521, 0.3521], ["I", "4d", 0.75, 0.75, 0.75]], "relaxed_in": "r²SCAN", "starting_structure": "a calculated one, made by putting other elements into a structure from the Materials Project or the Crystallography Open Database and relaxing it with the learned potential PET-OMat"}, "values": {"sites": {"Na": {"Vzz_1e21_V_per_m2": 2.33, "asymmetry": 0.33, "Vzz_axis": "along ⟨110⟩", "isotope": "23Na", "quadrupole_coupling_size_MHz": 5.87, "highest_NQR_line_MHz": 2.99}, "As": {"Vzz_1e21_V_per_m2": 0.0}, "O1": {"Vzz_1e21_V_per_m2": 0.0}, "O2": {"Vzz_1e21_V_per_m2": 12.7, "asymmetry": 0.0, "isotope": "17O", "quadrupole_coupling_size_MHz": 7.85, "highest_NQR_line_MHz": 2.35}, "I": {"Vzz_1e21_V_per_m2": 0.0}}}, "ground_state": {"method": "r²SCAN", "program": "dft", "energy_above_hull_meV_per_atom": 0, "magnetic_order": "none"}, "run_times": {"this_property": ["r²SCAN single point with electric field gradients (13 atoms, 6×6×6 k-mesh): 7 s on 4 vCPUs (Intel Xeon)."]}}